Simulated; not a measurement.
{"formula": "Sc2Co12P7", "space_group": "P-6", "property": "a calculation that gave no result", "of": {"calculation": "a search for hops in a learned potential", "settings": {"ion": "Sc", "by": "vacancy"}}, "method": {"name": "a search for hops in a learned potential, for the crystal as relaxed in r²SCAN", "program": "UPET 0.3.1, and the DFT code"}, "notes": ["The remaining notes are on the crystal's structure and ground state.", "r²SCAN puts the magnetic metals Cr, Fe and Co too low in energy beside many of their compounds, so one that has been made can seem unstable, most of all where that element is among its competing phases.", "r²SCAN can give a metal moments that are too large, or that the real one lacks, and can choose the wrong order."], "structure": {"cell": {"a": 8.843, "c": 3.51}, "sites": [["Sc", "1a", 0, 0, 0], ["Sc", "1d", "1/3", "2/3", 0.5], ["Co", "3j", 0.1012, 0.3949, 0], ["Co", "3j", 0.3923, 0.2153, 0], ["Co", "3k", 0.0504, 0.77, 0.5], ["Co", "3k", 0.5351, 0.102, 0.5], ["P", "1e", "2/3", "1/3", 0], ["P", "3j", 0.0802, 0.6291, 0], ["P", "3k", 0.2578, 0.0421, 0.5]], "relaxed_in": "r²SCAN", "starting_structure": "a calculated one from the Materials Project"}, "ground_state": {"method": "r²SCAN", "program": "dft", "energy_above_hull_meV_per_atom": 1, "magnetic_order": "ferromagnetic"}, "notes_on_the_results": {"notes": ["No barrier is given for Sc by vacancies, since the lowest path that was found between Sc's own sites needs a hop of 3.51 Å, while Co's lie 2.85 Å from them, so that a cycle of jumps through those, which isn't tried, may be lower. So DFT had no sound path to calculate. The search ran in the learned potential PET-OMat, in a supercell of 63 atoms that repeats every 8.8 Å, with the crystal's lattice held. The vacancy and its saddles were then relaxed again in a cell of 189 atoms (13.8 Å), whose energies are given. The vacancy is lowest at Sc1. It is 0.08 eV higher at Sc2. Energies are counted from the vacancy's lowest form. The vacancy's lowest hop is one from Sc1 to Sc1, of 3.51 Å along c, with its saddle at 4.21 eV. Of 3 candidate hops, 1 was followed to a saddle. As the potential relaxes them, without DFT, the hops that it followed to a saddle cross the crystal along c at 4.21 eV, which fails a check and may be far off. That figure doesn't count as a value. Every barrier, place, length and energy here, but the perfect crystal's, comes from structures that the learned potential relaxed and DFT didn't. Within one search, any second potential only recalculates the energies, with no atom moved, and its figures aren't given here."]}, "run_times": {"this_calculation": ["The learned potential PET-OMat, relaxations and nudged elastic bands for a vacancy's hops, then single points of the smaller cell in MACE-MPA-0 (62 atoms, at least 1 path, minima and saddles relaxed again with 188 atoms): 2.7 min on 16 vCPUs (AMD EPYC)."]}}